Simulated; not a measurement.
{"formula": "Rb2CuBr3", "space_group": "Pnma", "property": "band gap under pressure", "method": {"name": "r²SCAN+rVV10, from cells of slightly less and more volume with the shape and atoms relaxed, at 0 K", "program": "dft", "known_error": "In our tests of r²SCAN on nine mostly stiff crystals without moments, the gap's dE/d ln V was on average 1.0 eV from the measured one and its dE/dP 7 meV per GPa, though a soft crystal's error per GPa can be many times that."}, "notes": ["The remaining notes are on the crystal's structure and ground state.", "r²SCAN+rVV10 puts Cu's and Ag's filled d levels too high, so such a compound's gap is typically 1 to 2 eV too narrow, and can close."], "values": {"gap_slope_with_pressure_meV_per_GPa": 148, "gap_slope_with_log_volume_eV": -2.95, "least_direct_gap_slope_with_log_volume_eV": -2.95, "hydrostatic_bulk_modulus_GPa": 19.9}, "structure": {"cell": {"a": 12.979, "b": 4.334, "c": 13.535}, "sites": [["Rb", "4c", 0.0147, 0.25, 0.1749], ["Rb", "4c", 0.1745, 0.25, 0.5249], ["Cu", "4c", 0.2563, 0.25, 0.8103], ["Br", "4c", 0.1368, 0.25, 0.9502], ["Br", "4c", 0.2748, 0.25, 0.2203], ["Br", "4c", 0.4373, 0.25, 0.8625]], "relaxed_in": "r²SCAN+rVV10", "starting_structure": "a calculated one from the Materials Project"}, "ground_state": {"method": "r²SCAN+rVV10", "program": "dft", "energy_above_hull_meV_per_atom": 0, "band_gap_eV": 2.32, "magnetic_order": "none"}, "notes_on_the_results": {"notes": ["With 2% less and more volume (steps of 0.02 in ln V), and the shape and atoms relaxed, the pressure changes by +0.42 and −0.38 GPa, which is a bulk modulus of 19.9 GPa. Each 1% of volume changes a by 0.38%, b by 0.40% and c by 0.22%.", "The r²SCAN+rVV10 gap changes by +60 meV when squeezed and by −57 meV when stretched, so dE/d ln V is −2.95 eV and dE/dP is 148.2 meV per GPa.", "The gap stays direct, so the least direct gap has nearly the same slope."]}, "run_times": {"this_property": ["r²SCAN+rVV10 relaxation in a fixed cell, 6 runs (24 atoms, 48 k-points): from 17 s (1 step) to 32 s (4 steps) on 16 vCPUs (AMD EPYC), summing to 2.5 min.", "r²SCAN+rVV10 single point with band energies, 3 runs (24 atoms, 12 k-points, bands at 14 k-points): 10 to 14 s each on 16 vCPUs (AMD EPYC), summing to 36 s.", "Together these used 50 vCPU-minutes."]}}